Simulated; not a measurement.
{"formula": "ZnPt3O6", "space_group": "Cmmm", "property": "point defect", "of": {"defect": "S on O's site", "site": ["O", "8p", 0.211, 0.3722, 0]}, "method": {"name": "r²SCAN supercell at one k-point, searched from several starting structures in PBEsol, corrected for its size, and set against HSE06's band edges", "program": "VASP 6.6.1, with our DFT code for the band edges and the permittivity, and pydefect 0.10.1 for the correction", "known_error": "This sort of defect wasn't checked systematically, but donors' levels deeper than 0.1 eV were 0.4 eV from measured ones on average, and anion vacancies' 0.6 eV; formation energies were 0.5 eV off for Schottky and Frenkel pairs, nearly all in halides, and a like calculation of neutral oxygen vacancies was 0.8 eV off."}, "notes": ["An electron that might trap itself beside it wasn't sought. Only the nearest neighbours are listed, so longer bonds may be left out.", "The remaining notes are on the crystal's structure and ground state.", "The gap of an oxide of Zn, Cd, In or tetravalent Sn in r²SCAN is often half the real one."], "caution": "Some of these results are doubtful; see the notes after them.", "structure": {"cell": {"a": 7.112, "b": 9.937, "c": 3.173}, "sites": [["Zn", "2a", 0, 0, 0], ["Pt", "2b", 0.5, 0, 0], ["Pt", "4f", 0.25, 0.25, 0.5], ["O", "4j", 0, 0.1493, 0.5], ["O", "8p", 0.211, 0.3722, 0]], "relaxed_in": "r²SCAN", "starting_structure": "a calculated one from the Materials Project"}, "values": {"host_band_gap_eV": 1.23, "stable_charges": [0], "transition_levels": [], "formation_energy_with_fermi_level_at_valence_band_top_eV": {"0": 3.69}, "formation_energy_with_fermi_level_in_mid_gap_eV": 3.69, "growth_for_these_energies": {"chemical_potentials_from_elements_at_0_K_eV": {"S": -2.97, "O": -1.05}, "in_equilibrium_with": ["elemental Pt", "solid ZnO from the Materials Project", "solid ZnSO₄ from the Materials Project"]}}, "ground_state": {"method": "r²SCAN", "program": "our DFT code", "energy_above_hull_meV_per_atom": 0, "magnetic_order": "none"}, "notes_on_the_results": {"notes": ["Charges from +2 to −2 were calculated, in a supercell of 80 atoms whose images lie 9.5 Å apart. There, at one mean-value k-point, away from Γ, VASP relaxed 16 defect structures with PBEsol, and then, with r²SCAN, the best at each charge that the defect held. A relaxation stops, often at its first step in the second functional, once it is predicted to gain under 4 meV more in the first or 8 meV in the second, and that gain is counted. One that runs out of steps may have up to 50 meV left. The size correction (after Kumagai and Oba) uses a static permittivity of 13.4 to 19.5 by axis. Of two sites it is on the one that is lowest at a charge of 0, by 0.18 eV in PBEsol. Its other charges were started only there, and on another site its levels may differ.", "Aligned by the mean electrostatic potential, HSE06's valence-band top lies 0.41 eV below r²SCAN's, and its conduction-band bottom 0.31 eV above r²SCAN's, whose gap is 0.50 eV with the supercell's settings. These values leave out spin–orbit coupling, which narrows the ground state's gap by 0.07 eV. Unless it is said below, a deep level stays put while those edges move, so its depth changes by that edge's shift.", "The defect is neutral at every Fermi level, with no level in the gap.", "At a charge of 0, it has 3 Pt at 2.11 to 2.19 Å, 1 Zn at 2.41 Å and 1 O at 2.52 Å, where O had 3 Pt at 1.97 to 2.02 Å, 1 Zn at 2.42 Å and 1 O at 2.54 Å.", "By these energies the crystal can't form from O₂ at 1000 K and 1 bar (−1.10 eV for O), so the growth that needs the least of that gas is taken, whether or not it is the best."]}, "run_times": {"this_property": ["Our DFT code, r²SCAN single point (10 atoms, 105 k-points): 8 s on 4 vCPUs (AMD EPYC).", "Our DFT code, HSE06 single point with band energies (10 atoms, 150 k-points, bands at 4 k-points): 80 s on 16 vCPUs (AMD EPYC).", "Our DFT code, r²SCAN single point with band energies (10 atoms, 150 k-points, bands at 4 k-points): 10 s on 4 vCPUs (AMD EPYC).", "Our DFT code, r²SCAN DFPT Γ-point phonons, permittivity and Born charges with their ground state (10 atoms, 336 k-points, 1,344-point k-mesh for the density and further k-points of its own for the field's response): 2.2 min on 16 vCPUs (AMD EPYC).", "pydefect, finite-size charge corrections, 12 runs: 2 to 3 s each on 4 vCPUs (AMD EPYC), summing to 27 s.", "Its runs, timed or not, include those on the perfect crystal, and any on an element, but not those behind its hull of competing phases."]}}